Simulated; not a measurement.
{"formula": "BiSbO4", "space_group": "C2/c", "property": "relaxed structure and ground state", "method": {"name": "AM05", "program": "VASP 6.6.1", "in_general": "The crystal is relaxed with density functional theory in VASP, a plane-wave PAW code, using AM05, a GGA functional, with spin. DFT starts from a learned potential's guess (PET-MAD or PET-OMat) where that lies near the starting structure, and from the starting structure too where the guess goes far. A few collinear magnetic orders are tried wherever a moment survives, and the relaxation keeps the starting symmetry unless such an order lowers it. All this is at 0 K, for perfectly ordered crystals, without zero-point energy, spin–orbit coupling, a Hubbard U or long-range dispersion forces. VASP gives the energies, forces and stresses, and our own optimiser moves the atoms and the cell, with the stress corrected for the finite cutoff.", "caveats": ["Spin–orbit coupling, which is left out, may narrow this gap. In our tests on 266 insulators with bismuth, pooled over methods from PBE and r²SCAN to hybrids and G₀W₀, it took 0.45 eV off the gap in the median, and up to 1.7."]}, "structure": {"cell": {"a": 12.033, "b": 4.931, "c": 5.554, "beta": 104.47}, "sites": [["Bi", "4e", 0, 0.2393, 0.25], ["Sb", "4c", 0.25, 0.25, 0], ["O", "8f", 0.096, 0.0907, 0.9623], ["O", "8f", 0.1853, 0.468, 0.6893]], "relaxed_in": "AM05", "starting_structure": "a measured one from the Crystallography Open Database", "before_relaxation": {"space_group": "C2/c", "cell": {"a": 12.029, "b": 4.878, "c": 5.452, "beta": 105.29}, "sites": [["Bi", "4e", 0, 0.2375, 0.25], ["Sb", "4c", 0.25, 0.25, 0], ["O", "8f", 0.095, 0.091, 0.966], ["O", "8f", 0.188, 0.458, 0.678]]}}, "values": {"volume_Å3_per_atom": 13.29, "density_g_per_cm3": 8.22, "band_gap_eV": 2.67, "least_direct_gap_eV": 2.7, "magnetic_order": "none"}, "measured": ["Measured at 293 K: a = 12.029 Å, b = 4.878 Å, c = 5.452 Å and β = 105.29° (Acta Chemica Scandinavica, 1995; COD 1558107). The relaxed volume is 3.4% larger. In the measured cell, the relaxed fractional coordinates put every atom within 0.10 Å of its measured place."], "notes_on_the_results": {"notes": ["Relaxed BiSbO₄: space group C2/c, 12 atoms in the primitive cell, 13.29 Å³ per atom, 8.22 g/cm³", "Neighbours: Bi has 6 O (2 at 2.17, 2 at 2.31 and 2 at 2.75 Å) [2 more O at 3.08 Å]. Sb has 6 O (2 at 1.97, 2 at 2.01 and 2 at 2.02 Å) [SbO₆ octahedron, angles 82 to 98°]. O1 has 1 Sb at 1.97 Å and 2 Bi at 2.17 and 2.31 Å. O2 has 2 Sb at 2.01 and 2.02 Å (134° apart) and 1 Bi at 2.75 Å. The shortest Bi–Sb distance is 3.61 Å, Bi–Bi 3.64 Å and Sb–Sb 3.71 Å.", "Elemental O couldn't be calculated in AM05, so there is no formation energy.", "Magnetism: no moments survive from a start with parallel spins.", "Band gap (AM05): 2.67 eV, indirect, from Γ to a point near k = (0.67, 0, 0.02). The least direct gap is 2.70 eV, at a point near k = (0.54, 0, 0.04). Spin–orbit coupling, which is left out, may narrow this gap. In our tests on 266 insulators with bismuth, pooled over methods from PBE and r²SCAN to hybrids and G₀W₀, it took 0.45 eV off the gap in the median, and up to 1.7. Here k is in the reciprocal axes of the conventional cell."]}, "run_times": {"this_calculation": ["VASP, AM05 single point, 2 runs (12 atoms): 47 s (36 k-points, spin-polarised, light settings) and 79 s (128 k-points) on 16 vCPUs.", "The learned potential PET-OMat, finite-difference Hessian to precondition DFT's relaxation (12 atoms): 10 s on 4 vCPUs (AMD EPYC).", "VASP, AM05 relaxation (12 atoms, 36 k-points, 4 steps): 2.7 min on 16 vCPUs (Intel Xeon).", "VASP, AM05 single point with band energies (12 atoms, 60 k-points, bands at 157 k-points): 6.1 min on 16 vCPUs (AMD EPYC).", "Together these used 2.9 vCPU-hours."]}}